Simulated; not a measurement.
{"formula": "Cs3K3HgF8", "space_group": "R-3m", "property": "band gap", "method": {"name": "HSE06, without phonons or spin–orbit coupling, but for the values that name the coupling", "program": "dft"}, "notes": ["The change that spin–orbit coupling makes to the gap is from HSE06 made self-consistent with it.", "Coordinates of k are in the reciprocal axes of the conventional cell."], "values": {"band_gap_eV": 5.17, "gap_type": "indirect", "valence_top_at": "zone-boundary point k = (0, 0, 1.5)", "conduction_bottom_at": "Γ", "least_direct_gap_eV": 5.22, "least_direct_gap_at": "Γ", "band_gap_with_spin_orbit_eV": 5.06, "least_direct_gap_with_spin_orbit_eV": 5.11}, "structure": {"cell": {"a": 7.767, "c": 20.067}, "sites": [["Cs", "9d", 0.5, 0, 0.5], ["K", "9e", 0.5, 0, 0], ["Hg", "3a", 0, 0, 0], ["F", "6c", 0, 0, 0.2614], ["F", "18h", 0.1462, 0.8538, 0.0633]], "relaxed_in": "r²SCAN", "starting_structure": "a calculated one from the Alexandria database"}, "ground_state": {"method": "r²SCAN", "program": "dft", "energy_above_hull_meV_per_atom": 37, "band_gap_eV": 3.9, "band_gap_with_spin_orbit_eV": 3.78, "magnetic_order": "none"}, "notes_on_the_results": {"on_the_method": {"known_error": "In our tests on ten ionic halides to which it gave 4 to 6 eV, HSE06 was 1.1 to 2.6 eV narrower than the measured band gap."}}, "run_times": {"this_property": ["HSE06 single point with band energies, 2 runs (15 atoms, 16 k-points): 13 s (bands at 1 k-point) and 22 s (bands at 2 k-points) on 16 vCPUs (Intel Xeon).", "HSE06+SOC single point with band energies (15 atoms, 16 k-points, bands at 1 k-point): 33 s on 32 vCPUs (AMD EPYC).", "Together these used 27 vCPU-minutes."]}}